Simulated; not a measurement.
{"formula": "AgFe(SeO3)2", "space_group": "Pna2_1", "property": "relaxed structure and formation energy", "method": {"name": "r²SCAN+U (U = 2.5 eV on Fe)", "program": "dft", "known_error": "On oxides and halides with a U in our tests, it missed measured formation enthalpies by 0.03 eV per atom and volumes by 1% on average. Its competing phases and elements may have used any of our builds. Put on one zero, their energies agreed within 0.13 meV per atom in nine of ten, but about one magnetic run in fifty ended in another state."}, "notes": ["A learned potential took the relaxation's first steps, and DFT finished it. No distortion of lower symmetry was looked for, except any that an order of spins or orbitals brings, so the crystal may be unstable against one.", "The hull is built from a list of measured and predicted phases of these elements, in the same method. Most of those were relaxed by a learned potential and then loosely by DFT, which in a few left the potential's cell as it was.", "The energies of the metals with a U, and of O₂, F₂ and Cl₂, each have a shift that is fitted to measured formation enthalpies.", "A label such as Se1 counts that element's sites, in the structure's order.", "The formation energy is relative to fcc Ag, Fe's fitted energy, trigonal Se and O₂'s fitted energy.", "Our list of phases has no other structure of this formula, so none was compared.", "In our tests on oxides, the gap in r²SCAN with a U missed measured ones by 0.5 eV on average, and was about as often too wide as too narrow.", "r²SCAN+U can choose the wrong magnetic order, or give one to a crystal that really has none."], "structure": {"cell": {"a": 13.939, "b": 5.279, "c": 7.684}, "sites": [["Ag", "4a", 0.1202, 0.1247, 0], ["Fe", "4a", 0.1263, 0.7949, 0.4857], ["Se", "4a", 0.0276, 0.3071, 0.6689], ["Se", "4a", 0.2218, 0.2763, 0.3058], ["O", "4a", 0.0109, 0.5821, 0.5554], ["O", "4a", 0.037, 0.0953, 0.5004], ["O", "4a", 0.0869, 0.7585, 0.2314], ["O", "4a", 0.164, 0.8396, 0.7403], ["O", "4a", 0.2145, 0.4895, 0.4752], ["O", "4a", 0.2396, 1.0012, 0.4145]], "relaxed_in": "r²SCAN+U (U = 2.5 eV on Fe)", "before_relaxation": {"source": "a measured one from the Crystallography Open Database", "space_group": "Pna2_1", "cell": {"a": 13.975, "b": 5.249, "c": 7.609}, "sites": [["Ag", "4a", 0.1211, 0.1368, 0], ["Fe", "4a", 0.126, 0.7912, 0.4888], ["Se", "4a", 0.0268, 0.3021, 0.6709], ["Se", "4a", 0.2231, 0.2726, 0.3099], ["O", "4a", 0.0121, 0.5767, 0.556], ["O", "4a", 0.0373, 0.0891, 0.504], ["O", "4a", 0.0876, 0.7569, 0.2338], ["O", "4a", 0.163, 0.8314, 0.7452], ["O", "4a", 0.2135, 0.487, 0.4786], ["O", "4a", 0.2384, 0.9978, 0.4214]]}}, "values": {"formation_energy_eV_per_atom": -1.04, "energy_above_hull_meV_per_atom": 0, "band_gap_eV": 2.07, "gap_is_direct": true, "least_direct_gap_eV": 2.07, "density_g_per_cm3": 4.91, "volume_Å3_per_atom": 14.13, "magnetic_order": "antiferromagnetic", "kind_of_order_is_decided_in_this_method": true, "net_moment_μB_per_formula_unit": 0.0, "dimensions_of_bonding": 3, "is_polar": true, "nearest_neighbours_Å": {"Se–O": 1.69, "Fe–O": 1.99, "Ag–O": 2.42}, "neighbours": {"Ag": "6 O at 2.42 to 2.86 Å and 2 Se at 2.86 and 3.01 Å [1 more Se at 3.23 Å]", "Fe": "6 O at 1.99 to 2.04 Å [FeO₆ octahedron, angles 86 to 94°]", "Se1 and Se2": "3 O at 1.69 to 1.72 Å and 1 Ag at 2.86 to 3.01 Å", "O1, O2, O3, O4 and O5": "1 Se at 1.70 to 1.72 Å, 1 Fe at 2.02 to 2.04 Å (Se–O–Fe 120 to 127°) and 1 Ag at 2.42 to 2.67 Å", "O6": "1 Se at 1.69 Å, 1 Fe at 1.99 Å (Se–O–Fe 119°) and 1 Ag at 2.86 Å"}, "shortest_distances_of_other_pairs_Å": {"Ag–Fe": 3.46}, "lowest_mixture_of_other_formulas": [{"formula": "Fe2(SeO3)3", "space_group": "P6_3/m", "share_of_atoms": 0.7, "formation_energy_eV_per_atom": -1.183}, {"formula": "Ag2SeO3", "space_group": "P2_1/c", "share_of_atoms": 0.3, "formation_energy_eV_per_atom": -0.635, "structure_is_from": "the Materials Project"}], "energy_above_that_mixture_meV_per_atom": -21}, "measured": ["Measured at an unlisted temperature: a = 13.975 Å, b = 5.249 Å and c = 7.609 Å (Giester, Journal of Alloys and Compounds, 2000; COD 1509336). The relaxed volume is 1.3% larger. In the measured cell, the relaxed fractional coordinates put every atom within 0.07 Å of its measured place.", "Measured: volume 13.95 Å³/atom (diffraction)."], "notes_on_the_results": {"notes": ["Through its 6 O, Ag shares edges with 2 Fe and 2 Se, and corners with 2 Fe and 2 Se. Through its 6 O, Fe shares edges with 2 Ag, and corners with 2 Ag and 6 Se. Through its 3 O, each Se shares an edge with 1 Ag, and corners with 1 Ag and 3 Fe.", "The relaxed crystal is itself among the listed phases, one from the Materials Project, and the Materials Project or the COD lists a sample in its space group.", "Occupations of the d shells' natural orbitals, out of 1 for each spin, with U = 2.5 eV on Fe: Fe, majority 1.00 × 3, 0.99 × 2 and minority 0.25, 0.24, 0.09, 0.08, 0.07.", "The band gap is direct, at the zone-boundary point k = (0, 0.5, 0). The valence bands are as high at a point near k = (0.17, 0.5, 0.22), to within 0.01 eV. Here k is in the reciprocal axes of the conventional cell."]}, "run_times": {"relaxation_and_ground_state": ["The learned potential PET-OMat, first guess at the structure, which DFT may not use (40 atoms): 21 s on 4 vCPUs (AMD EPYC).", "r²SCAN+U single point, 18 runs (spin-polarised): from 26 s (40 atoms, 24 k-points, light settings) to 93 s (40 atoms, 24 k-points) on 16 vCPUs (AMD EPYC), summing to 16 min.", "r²SCAN+U single point (40 atoms, 24 k-points, light settings): 57 s on 4 vCPUs (AMD EPYC).", "r²SCAN+U relaxation, 2 runs (40 atoms, spin-polarised): 88 s (24 k-points, 7 steps) and 3.5 min (40 k-points, 9 steps) on 16 vCPUs (AMD EPYC).", "r²SCAN+U search for the lowest filling of the orbitals (40 atoms, 6 k-points, spin-polarised, light settings): 2.1 min on 4 vCPUs (AMD EPYC).", "r²SCAN+U single point with band energies, 5 runs (40 atoms, 72 k-points, spin-polarised): from 93 s (bands at 7 k-points) to 2.7 min (bands at 49 k-points) on 16 vCPUs (AMD EPYC), summing to 9.9 min.", "Together these used 8.5 vCPU-hours."]}}